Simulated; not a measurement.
{"formula": "C14H16F2O2", "space_group": "P-1", "property": "relaxed structure and formation energy", "method": {"name": "r²SCAN+rVV10", "program": "dft", "known_error": "On molecular and organic crystals with hydrogen in our tests, none with a Hubbard U, it put 14 formation energies 0.1 eV per atom below their measured enthalpies, and made volumes 5% too small, on average. Its competing phases and elements may have used any of our builds. Put on one zero, their energies agreed within 0.13 meV per atom in nine of ten, but about one magnetic run in fifty ended in another state."}, "notes": ["The hull is built from a list of measured and predicted phases of these elements, in the same method. Most of those were relaxed by a learned potential and then loosely by DFT, which in a few left the potential's cell as it was.", "The formation energy leaves out zero-point energy, which matters with so much hydrogen.", "The cohesive energy is relative to free atoms, and not to free molecules.", "An organic compound can lie far above the hull and still keep, since its bonds change only over high barriers.", "The groups are judged by their atoms' distances, and leave out bonds to metals.", "A label such as C1 counts that element's sites, in the structure's order.", "The formation energy is relative to graphite, H₂ molecules, O₂ molecules and F₂ molecules.", "Our list of phases has no other structure of this formula, so none was compared.", "In a crystal of molecules, the gap in r²SCAN+rVV10 was typically 35 to 45% narrower than by G₀W₀ in our tests."], "values": {"formation_energy_eV_per_atom": -0.292, "energy_above_hull_meV_per_atom": 203, "cohesive_energy_eV_per_atom": 4.79, "band_gap_eV": 4.38, "gap_is_direct": false, "least_direct_gap_eV": 4.43, "density_g_per_cm3": 1.44, "volume_Å3_per_atom": 8.64, "magnetic_order": "none", "covalent_groups_of_non_metals_per_formula_unit": {"C14H16F2O2": 1}, "dimensions_of_bonding": 0, "is_polar": false, "nearest_neighbours_Å": {"H–O": 0.98, "C–H": 1.08, "C–C": 1.33, "C–F": 1.37, "C–O": 1.41}, "neighbours": {"C1, C2, C3, C8 and C9": "1 H at 1.08 to 1.09 Å and 2 C at 1.39 to 1.40 Å (C–C–C 120°)", "C4": "3 C (2 at 1.40 and 1 at 1.50 Å)", "C5": "2 H at 1.10 Å (108° apart), 1 O at 1.43 Å and 1 C at 1.50 Å (O–C–C 111°)", "C6 and C13": "1 H at 1.10 Å, 1 O at 1.41 to 1.43 Å and 2 C at 1.49 to 1.53 Å", "C7 and C12": "1 H at 1.08 to 1.09 Å and 2 C (1 at 1.33 and 1 at 1.49 to 1.50 Å) (C–C–C 123 to 125°)", "C10": "2 F at 1.37 and 1.39 Å and 2 C at 1.51 and 1.53 Å", "C11": "3 H at 1.09 Å and 1 C at 1.53 Å", "C14": "1 H at 1.10 Å and 3 C (1 at 1.50, 1 at 1.51 and 1 at 1.53 Å)", "H1, H2, H3, H4, H5, H6, H7, H8, H9, H10, H11, H13, H14, H15 and H16": "1 C at 1.08 to 1.10 Å", "H12": "1 O at 0.98 Å, facing 1 O at 1.82 Å (O–H···O 162°)", "O1": "1 H at 0.98 Å and 1 C at 1.41 Å", "O2": "2 C at 1.43 Å (113° apart)", "F1 and F2": "1 C at 1.37 to 1.39 Å"}, "lowest_mixture_of_other_formulas": [{"formula": "CH4", "space_group": "I-43m", "share_of_atoms": 0.368, "formation_energy_eV_per_atom": -0.258, "structure_is_from": "the Materials Project"}, {"formula": "C", "share_of_atoms": 0.338}, {"formula": "(H3O)F", "space_group": "Pnma", "share_of_atoms": 0.294, "formation_energy_eV_per_atom": -1.363, "structure_is_from": "the Materials Project"}], "energy_above_that_mixture_meV_per_atom": 203}, "structure": {"cell": {"a": 6.243, "b": 8.544, "c": 12.369, "alpha": 67.03, "beta": 79.58, "gamma": 76.34}, "sites": [["C", "2i", 0.012, 0.0356, 0.1887], ["C", "2i", 0.0262, 0.891, 0.2924], ["C", "2i", 0.1343, 0.2127, 0.6711], ["C", "2i", 0.1619, 0.9226, 0.8803], ["C", "2i", 0.1656, 0.7706, -0.0057], ["C", "2i", 0.2634, 0.4738, 0.2058], ["C", "2i", 0.2795, 0.623, 0.761], ["C", "2i", 0.3092, 0.1703, 0.7389], ["C", "2i", 0.3229, 1.0265, 0.8435], ["C", "2i", 0.3357, 0.3686, 0.3292], ["C", "2i", 0.3475, 0.8023, 0.5468], ["C", "2i", 0.3477, 0.4728, 0.8451], ["C", "2i", 0.4138, 0.6079, 0.1423], ["C", "2i", 0.43, 0.7326, 0.6689], ["H", "2i", 0.0769, 0.6771, 0.9899], ["H", "2i", 0.0822, 0.8138, 0.0666], ["H", "2i", 0.0918, 0.5385, 0.2175], ["H", "2i", 0.1337, 0.1191, 0.1624], ["H", "2i", 0.1245, 0.3246, 0.5899], ["H", "2i", 0.1611, 0.8607, 0.3456], ["H", "2i", 0.1037, 0.6734, 0.756], ["H", "2i", 0.1856, 0.8854, 0.5477], ["H", "2i", 0.2289, 0.4001, 0.9085], ["H", "2i", 0.331, 0.6962, 0.5223], ["H", "2i", 0.3642, 0.7092, 0.1807], ["H", "2i", 0.4039, 0.3584, 0.0929], ["H", "2i", 0.435, 0.2505, 0.7096], ["H", "2i", 0.435, 0.8425, 0.6929], ["H", "2i", 0.4598, 0.9933, 0.8961], ["H", "2i", 0.4611, 0.8777, 0.4799], ["O", "2i", 0.2669, 0.364, 0.1452], ["O", "2i", 0.388, 0.6889, 0.019], ["F", "2i", 0.1893, 0.2596, 0.3918], ["F", "2i", 0.3119, 0.4833, 0.3866]], "relaxed_in": "r²SCAN+rVV10", "before_relaxation": {"source": "a measured one from the Crystallography Open Database", "space_group": "P-1", "cell": {"a": 6.367, "b": 8.922, "c": 12.227, "alpha": 69.01, "beta": 80.26, "gamma": 75.24}, "sites": [["C", "2i", 0.0113, 0.0524, 0.1802], ["C", "2i", 0.02, 0.9169, 0.2813], ["C", "2i", 0.1363, 0.1757, 0.6887], ["C", "2i", 0.1554, 0.9033, 0.893], ["C", "2i", 0.1557, 0.7611, 0.0041], ["C", "2i", 0.2622, 0.4681, 0.209], ["C", "2i", 0.2907, 0.6175, 0.754], ["C", "2i", 0.3032, 0.1319, 0.7606], ["C", "2i", 0.3119, 0.9978, 0.8616], ["C", "2i", 0.3352, 0.3663, 0.3306], ["C", "2i", 0.3512, 0.7957, 0.5447], ["C", "2i", 0.3627, 0.4761, 0.8345], ["C", "2i", 0.4005, 0.5968, 0.1525], ["C", "2i", 0.4317, 0.725, 0.6675], ["H", "2i", 0.075, 0.6846, 0.9964], ["H", "2i", 0.0811, 0.8005, 0.0697], ["H", "2i", 0.1065, 0.5255, 0.2175], ["H", "2i", 0.12, 0.1158, 0.1604], ["H", "2i", 0.1299, 0.2689, 0.6192], ["H", "2i", 0.1349, 0.8877, 0.3304], ["H", "2i", 0.1374, 0.6538, 0.7506], ["H", "2i", 0.2044, 0.8641, 0.5474], ["H", "2i", 0.2593, 0.4182, 0.8866], ["H", "2i", 0.3472, 0.7057, 0.5175], ["H", "2i", 0.3545, 0.6818, 0.1923], ["H", "2i", 0.3914, 0.366, 0.0981], ["H", "2i", 0.4125, 0.1948, 0.74], ["H", "2i", 0.4226, 0.8198, 0.6948], ["H", "2i", 0.4268, 0.9697, 0.9105], ["H", "2i", 0.4502, 0.8626, 0.4905], ["O", "2i", 0.2762, 0.3644, 0.1432], ["O", "2i", 0.3757, 0.6765, 0.0295], ["F", "2i", 0.199, 0.2597, 0.3878], ["F", "2i", 0.2987, 0.4723, 0.3945]]}}, "measured": ["Measured at 150 K: a = 6.367 Å, b = 8.922 Å, c = 12.227 Å, α = 69.01°, β = 80.26° and γ = 75.24° (Anderl et al., Organic & Biomolecular Chemistry, 2009; COD 7153549). The relaxed volume is 6.0% smaller. In the measured cell, the relaxed fractional coordinates put the farthest atom 0.54 Å from its measured place."], "notes_on_the_results": {"notes": ["DFT reaches this structure both by itself and after a learned potential has taken the relaxation's first steps. No distortion of lower symmetry was looked for, except any that an order of spins or orbitals brings, so the crystal may be unstable against one.", "Its volume ends 6% smaller than in the measured structure from which it began. The calculation leaves out thermal and zero-point expansion.", "The strongest bonds, judged by their lengths, form separate C₁₄H₁₆O₂F₂ groups, and the shortest contact between those is H–O at 1.82 Å. Between atoms other than H it is O–O at 2.76 Å.", "No moments survive from a start with parallel spins.", "The band gap is indirect, from the zone-boundary point k = (0, 0.5, 0) to the zone-boundary point k = (0.5, 0, 0). The least direct gap lies at a point near k = (−0.36, 0.25, 0.37). Here k is in the reciprocal axes of the conventional cell."]}, "run_times": {"relaxation_and_ground_state": ["The learned potential PET-MAD, first guess at the structure, which DFT may not use (68 atoms): 43 s on 4 vCPUs (AMD EPYC).", "r²SCAN+rVV10 single point, 2 runs (68 atoms, 18 k-points, spin-polarised): 15 to 21 s each on 16 vCPUs (Intel Xeon).", "r²SCAN+rVV10 relaxation, 5 runs (68 atoms): from 10 s (18 k-points, 2 steps) to 64 s (72 k-points, 2 steps) on 16 vCPUs (Intel Xeon), summing to 3.1 min.", "r²SCAN+rVV10 single point with band energies, 3 runs (68 atoms, 18 k-points): from 32 s (bands at 30 k-points) to 52 s (bands at 111 k-points) on 16 vCPUs (Intel Xeon), summing to 1.9 min.", "Together these used 93 vCPU-minutes."]}}